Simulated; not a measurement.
{"formula": "Li5Tl2", "space_group": "R-3m", "property": "plasma frequency and Fermi velocity", "method": {"name": "r²SCAN", "program": "The DFT code and BoltzTraP2 26.3.1", "known_error": "In our tests on 28 metals, its plasma frequencies missed the measured ones by 13% in the median and were mostly too high, most of all in the magnets Fe and FeSn, at 1.7 and 2.6 times the measured."}, "notes": ["BoltzTraP2 interpolated the bands from 168 irreducible k-points. The sums over the Fermi surface are at 300 K, without spin–orbit coupling. The plasma frequency is Drude's, unscreened. All electrons are taken to have one mean free path λ, which isn't calculated. Correlations that make electrons heavier are left out."], "values": {"plasma_frequency_eV": 5.73, "rms_fermi_velocity_1e5_m_per_s": 8.4, "resistivity_times_mean_free_path_1e-16_ohm_m2": 13.0, "lowest_plasma_frequency_eV": 5.5, "highest_plasma_frequency_eV": 5.84, "resistivity_times_mean_free_path_along_best_axis_1e-16_ohm_m2": 12.6, "resistivity_times_mean_free_path_along_worst_axis_1e-16_ohm_m2": 13.9}, "structure": {"cell": {"a": 4.698, "c": 20.353}, "sites": [["Li", "3a", 0, 0, 0], ["Li", "6c", 0, 0, 0.146], ["Li", "6c", 0, 0, 0.2875], ["Tl", "6c", 0, 0, 0.4258]], "relaxed_in": "r²SCAN", "starting_structure": "a measured one from the Crystallography Open Database"}, "ground_state": {"method": "r²SCAN", "program": "dft", "energy_above_hull_meV_per_atom": 0, "magnetic_order": "none"}, "notes_on_the_results": {"notes": ["The plasma frequency is 5.84 eV in the ab plane and 5.50 along c, with a root mean square of 5.73.", "The resistivity times λ is 12.6 × 10⁻¹⁶ Ω m² in the ab plane and 13.9 along c, with a harmonic mean of 13.0."]}, "run_times": {"this_property": ["r²SCAN single point with band energies, 2 runs (7 atoms, 392 k-points): 10 s (bands at 72 k-points) and 12 s (bands at 168 k-points) on 4 vCPUs (AMD EPYC).", "r²SCAN single point with band energies (7 atoms, 392 k-points, bands at 320 k-points): 6 s on 16 vCPUs (Intel Xeon).", "BoltzTraP2, band interpolation and Boltzmann transport, 2 runs (7 atoms, 5 bands): 11 s (168 irreducible k-points) and 12 s (72 irreducible k-points) on 4 vCPUs (Intel Xeon).", "Together these used 4.6 vCPU-minutes."]}}